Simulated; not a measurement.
{"step": "HI* → H* + I*", "face": "tetragonal WSi₂(112)", "about": "Part of a network of reactions for the thermal atomic layer deposition of WSi2 on itself. The slab was cut from the crystal at rev-vdW-DF2's lattice (a = 3.226, c = 7.858 Å), and is 8.4 Å thick, with its lowest 57% of atoms held and Si outermost. In rev-vdW-DF2 it had the lowest surface energy of 19 endings of 9 low-index faces that aren't polar, each in its smallest cell, at chemical potentials midway between those of the film's equilibria with its two neighbouring solids. In rev-vdW-DF2's tests of this slab with Cl, CO and an adatom, a finer k-mesh than the energies' moved an energy of adsorption by up to 0.005 eV (0.3%), a wider cell (where the site was the same) by 0.04 eV (2.4%), and more held layers by 0.09 eV (5.5%), where the percentages are of those energies' mean size. Its outer atoms shift off their symmetric places, in patterns that lie within 0.02 eV a cell of one another. The film is taken to be this form of the crystal, though it may grow in another, or be amorphous.", "method": "Plane-wave PAW DFT in our DFT code. rev-vdW-DF2 made the structures and vibrations, from starts that learned potentials proposed, and r²SCAN+rVV10, optB88-vdW and RPBE are single points on those structures. optB88-vdW is close kin to rev-vdW-DF2, so their agreement shows little, and RPBE has no dispersion, so it binds large fragments too weakly. A star marks what is adsorbed. Each fragment is alone in its cell on a clean face, where a film that grows is crowded and rough. Energies are electronic, with no zero-point energy unless they say so. The slab is W24Si60, with its lowest 48 atoms held, in a cell of 1.24 nm² by 25 Å, with a dipole correction. Its k-mesh is 2×2 shifted for structures and 3×3 for energies, which are extrapolated from a Gaussian smearing of 0.2 eV. Each energy had a search for lower electronic states. rev-vdW-DF2's also tested for a magnet, and the other methods have spin only where it found one. Wavenumbers are with the slab held still, so by the reduced mass the stretch of a bond to one of its atoms is too low, by up to about half where that atom is much the lighter. Reactants and products are each at their lowest found, and apart, from runs that aren't among those timed here. Free molecules and solids were relaxed in rev-vdW-DF2 too, in cells and meshes of their own, and each method has one cutoff for them and the slab. Atoms count as bonded within 1.22 times the sum of their covalent radii plus 0.1 Å, and hollows of different stacking aren't told apart.", "search": "The learned potential PET-MAD began 18 scans and 40 guesses with the bonds half made, and refined the lowest, which it also tried at 24 other places. Another learned potential climbed from 32 copies of the lowest tops. DFT tried 4 of the lowest paths, and a lower one may exist. Moves between sites and conformers are taken to be faster than the step. One calculator jumped between all these structures, which is the likely cause of any warning on its trajectory's energy.", "known_errors": ["Against 15 barriers of small molecules on Ru, Rh, Ir and NiAl, derived from measurements (three are those of functionals that match molecular beams, one of them RPBE), the mean absolute error was 0.41 eV (46% of the mean size) in rev-vdW-DF2, 0.50 (55%) in r²SCAN+rVV10, 0.35 (39%) in optB88-vdW and 0.16 (18%) in RPBE. On average rev-vdW-DF2 put the 7 from the gas 0.56 eV (77%) too low, the 5 splittings on the surface 0.29 eV (31%) too low and the 3 recombinations 0.28 eV (22%) too high. In rev-vdW-DF2, 29 differences between them of over 0.2 eV (0.87 on average) were 58% off, and 86% had the right sign. So rev-vdW-DF2 missed our pass mark (0.2 eV and 25%, with differences under 50% off and 85% right in sign). RPBE met it. Trends between faces are barely tested. No measured case had a halogen, a precursor or a large ligand, or was on Mo or a silicide.", "A random 162 steps were searched again on PET-MAD alone, about three times as hard and from another seed. In rev-vdW-DF2 its top was over 0.1 eV lower (about 14% of a typical barrier) in 24, and that much higher in 11. Only 10 of the lower ones were converged saddles that lead to the products, and those were at most 0.5 eV lower.", "As a test of the program alone, VASP made r²SCAN+rVV10 single points on the same structures for 1099 steps of smaller fragments without spin. Its barriers differed from our DFT code's by a mean 0.004 eV (0.6% of their mean size), and by at most 0.03."], "outcome": "The top is a saddle that was converged on DFT's forces, with a negative curvature along its mode. DFT relaxations from its two sides gave the structures before and after it. Those could stop at 0.05 eV/Å, so either may be a shelf and no true minimum.", "top_above_the_reactants_eV": {"rev-vdW-DF2": 0.0, "r²SCAN+rVV10": -0.03, "optB88-vdW": 0.04, "RPBE": 0.08, "range": "0.11 eV, of values near zero (0.07 eV without RPBE)"}, "top_above_the_free_molecule_eV": {"rev-vdW-DF2": -0.34, "r²SCAN+rVV10": -0.38, "optB88-vdW": -0.33, "RPBE": 0.11, "range": "0.49 eV, 169% of their mean size (0.05 eV without RPBE)", "signs": "differ, but only by RPBE's"}, "reaction_energy_eV": {"rev-vdW-DF2": -1.86, "r²SCAN+rVV10": -2.08, "optB88-vdW": -1.89, "RPBE": -1.87, "range": "0.22 eV, 11% of their mean size (0.22 eV without RPBE)", "signs": "agree"}, "rates": {"about": "By transition-state theory, at kT/h over the highest in free energy of the top and the two sides, with no tunnelling, diffusion or count of equivalent paths. Where two fragments meet, a constant is per site, and is to be multiplied by both coverages. The adsorbate's atoms vibrate harmonically on a rigid slab, with imaginary modes and those under 50 cm⁻¹ raised to that, which understates the entropy of what is loosely bound.", "°C": [200, 300, 400], "forward": {"rev-vdW-DF2_zero_point_change_to_the_top_eV": -0.05, "rev-vdW-DF2_prefactor_over_the_top_at_300_°C_per_s": "1.5e+12", "log10_rate_constant_per_s": {"rev-vdW-DF2": [12.7, 12.6, 12.6], "r²SCAN+rVV10": [13.0, 12.9, 12.8], "optB88-vdW": [12.4, 12.3, 12.3], "RPBE": [11.9, 12.0, 12.0], "range": [1.1, 0.9, 0.8], "range_without_RPBE": [0.6, 0.6, 0.5]}}, "backward": {"rev-vdW-DF2_zero_point_change_to_the_top_eV": -0.1, "rev-vdW-DF2_prefactor_over_the_top_at_300_°C_per_s": "6.4e+12", "log10_rate_constant_per_s": {"rev-vdW-DF2": [-6.0, -2.6, -0.3], "r²SCAN+rVV10": [-8.0, -4.3, -1.7], "optB88-vdW": [-6.7, -3.3, -0.8], "RPBE": [-6.9, -3.4, -1.0], "range": [2.0, 1.7, 1.4], "range_without_RPBE": [2.0, 1.7, 1.4]}}, "from_the_gas": {"about": "Of an ideal gas that is trapped at every collision, and then either leaves or takes this step, on 15 sites a nm².", "collisions_per_site_and_s_at_10_Pa": [7100.0, 6500.0, 6000.0], "log10_chance_per_collision": {"rev-vdW-DF2": [0.0, -0.1, -0.2], "r²SCAN+rVV10": [0.0, 0.0, -0.1], "optB88-vdW": [0.0, -0.1, -0.2], "RPBE": [-3.5, -3.3, -3.1], "range": [3.5, 3.3, 3.0], "range_without_RPBE": [0.0, 0.1, 0.1]}}}, "in_rev-vdW-DF2": {"apart": {"HI*": "no bond to the slab", "H*": "H to 1 Si", "I*": "I to 1 Si"}, "along_the_path": {"before": {"eV_against_the_top_on_the_structures_mesh": -0.03, "parting_I1–H2_Å": 1.68, "bonded": "no bond to the slab"}, "top": {"eV_against_the_top_on_the_structures_mesh": 0.0, "parting_I1–H2_Å": 1.79, "bonded": "I to 1 Si"}, "after": {"eV_against_the_top_on_the_structures_mesh": -1.15, "parting_I1–H2_Å": 3.38, "bonded": "I to 1 Si; H to 1 W"}}, "at_the_top": {"bonds_to_the_slab_Å": {"I1–Si(s)": [3.02]}, "own_bonds_Å": {"I1–H2": 1.79}, "bader_charge_e": -0.12, "bader_charges_e": {"I1": -0.1, "H2": -0.01}, "work_function_eV": {"clean": 4.63, "with_it": 4.58}, "largest_move_of_a_slab_atom_Å": 0.16, "wavenumbers_cm-1": "109i 25 32 258 457 887", "structure_Å": "I1 0.00 0.00 2.71; H2 -0.81 -0.79 1.32; Si(s) 1.05 0.78 -0.02"}}, "notes": ["No barrier was sought between the gas and its adsorbed state."], "run_times": ["a search for a fragment's poses with the learned potential PET-MAD (86 atoms): 104 s on 16 vCPUs (AMD EPYC).", "a search for a step's saddles with the learned potential PET-MAD (86 atoms): 1,264 s on 16 vCPUs (AMD EPYC).", "rev-vdW-DF2 search for a saddle and its ends in our DFT code, with the learned potential PET-MAD choosing the steps, 2 runs (86 atoms): 330 to 1,898 s each on 16 vCPUs (AMD EPYC, Intel Xeon).", "rev-vdW-DF2 relaxation of a slab in our DFT code (84 atoms): 26 s on 16 vCPUs (AMD EPYC).", "rev-vdW-DF2 single point on a slab in our DFT code, with a search for lower electronic states, 3 runs (84 to 86 atoms): 16 to 863 s each on 16 vCPUs (AMD EPYC, Intel Xeon).", "r²SCAN+rVV10 single point on a slab in our DFT code, with a search for lower electronic states, 2 runs (84 to 86 atoms): 82 to 229 s each on 16 vCPUs (AMD EPYC, Intel Xeon).", "optB88-vdW single point on a slab in our DFT code, with a search for lower electronic states, 2 runs (84 to 86 atoms): 29 to 87 s each on 16 vCPUs (AMD EPYC, Intel Xeon).", "RPBE single point on a slab in our DFT code, with a search for lower electronic states, 2 runs (84 to 86 atoms): 19 to 37 s each on 16 vCPUs (AMD EPYC, Intel Xeon).", "searches for saddles and their ends with a learned potential, and not DFT (86 atoms): 17 s on one shared H100.", "rev-vdW-DF2 force constants of an adsorbate by finite differences in our DFT code (86 atoms): 147 s on 16 vCPUs (AMD EPYC)."]}